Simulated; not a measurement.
{"conductor": "Ta (bcc)", "boundary": "Σ33 (441)[1-10] symmetric tilt boundary", "disorientation_deg": 20.1, "series": ["The resistance of grain boundaries in Ta (bcc): symmetric tilt about [1-10]", "The resistance of the Σ33 (441)[1-10] symmetric tilt boundary in cubic conductors"], "method": "Landauer transmission at zero bias between two semi-infinite perfect crystals, from plane-wave PAW DFT in our DFT code, in r²SCAN, PBEsol, LAK (the meta-GGA of Lebeda, Aschebrock and Kümmel) and PBEsol+SOC (with spin–orbit coupling), all on one structure. The junction's potential comes from a slab of 379 atoms, with about 15 Å or more of each crystal, k-points that span 38 Å or more, a Gaussian smearing of 0.1 eV and no search for lower electronic states. Each crystal's potential comes from a bulk run of its own. The plane waves fade out smoothly around 330 eV in r²SCAN, 300 eV in PBEsol, 570 eV in LAK and 300 eV in PBEsol+SOC. The conductance per area, G, is averaged over the electrons' energies at 300 K, with the atoms at rest, and is summed over 116 inequivalent k-points in r²SCAN, which the program refined. With G₁ and G₂ the perfect crystals' ballistic conductances, the specific resistance is 1/G − (1/G₁ + 1/G₂)/2, a formula that takes the arriving electrons' directions to be randomised. 1 fΩ m² is 10⁻¹⁵ Ω m². In r²SCAN, PBEsol, LAK and PBEsol+SOC we left out the program's second self-consistent run, at 300 K and on refined k-points.", "structure_found_by": "The clean boundary is flat, ordered and at 0 K. 4,170 trials on interatomic potentials, ranked by the learned potential PET-MAD, proposed its forms. r²SCAN relaxed the best in a periodic bicrystal, whose boundaries are about 13 Å apart, and this is the lowest that ended soundly, or the simplest that ties with it. It was then set between two perfect crystals at r²SCAN's lattice, which were held at the offset of that bicrystal's grains, and r²SCAN relaxed the 25 Å between them again, in a slab with about 7 Å or more of each.", "tests": "On 15 ordered grain boundaries in 11 conductors, 25 Å of each crystal in the slab changed the resistance by at most 0.5%. Relaxing a region about 10 Å thicker around each of those boundaries changed its resistance by at most 2%. As a second code, SIESTA with TBtrans repeated 200 of our smaller ordered boundaries in PBEsol, on the same structures and by the same formula. Of those, 95 had a guest, and 183 were drawn at random. It gave no result on 2 more. Our DFT code's whole resistance differed from SIESTA's by a median 1.3%, and by at most 20%.", "lab_check": "This method missed its lab check. As a share of what measured polycrystals show for each boundary crossed, which is itself uncertain by up to twofold, the median resistance of clean coincidence boundaries was about 90% in Al, 20% in Cu and 20% in Ni. Against less certain measurements it was about 50% in Au and 80% in Mo. Aluminium's coherent twin resisted 9 times as much as in its one measurement, in each of two programs. Earlier studies by this method missed too, as real boundaries in bulk metals resisted more than the calculated ones.", "doubts": ["Some of these results are doubtful; see the notes after them."], "results": {"r²SCAN": {"specific_resistance_fOhm_m2": 0.775, "conductance_per_fOhm_m2": 0.7363, "perfect_crystal's_ballistic_conductance_per_fOhm_m2": 1.71, "percent_of_channels_reflected": 57.0, "program's_estimate_of_the_k_sum's_error_in_the_conductance_percent": 0.6}, "PBEsol": {"specific_resistance_fOhm_m2": 0.72, "conductance_per_fOhm_m2": 0.7763, "perfect_crystal's_ballistic_conductance_per_fOhm_m2": 1.76, "percent_of_channels_reflected": 55.9, "program's_estimate_of_the_k_sum's_error_in_the_conductance_percent": 0.6}, "LAK": {"specific_resistance_fOhm_m2": 0.847, "conductance_per_fOhm_m2": 0.6843, "perfect_crystal's_ballistic_conductance_per_fOhm_m2": 1.63, "percent_of_channels_reflected": 57.9, "program's_estimate_of_the_k_sum's_error_in_the_conductance_percent": 0.9}, "PBEsol+SOC": {"specific_resistance_fOhm_m2": 0.731, "conductance_per_fOhm_m2": 0.7684, "perfect_crystal's_ballistic_conductance_per_fOhm_m2": 1.75, "percent_of_channels_reflected": 56.1, "program's_estimate_of_the_k_sum's_error_in_the_conductance_percent": 0.7}}, "range_across_methods_as_percent_of_their_mean": 16.5, "resistivity_that_one_such_boundary_across_a_line_every_10_nm_would_add_uOhm_cm": {"r²SCAN": 7.75, "PBEsol": 7.2, "LAK": 8.47, "PBEsol+SOC": 7.31}, "copper_calculated_likewise": {"boundary": "Σ5 (210)[001] symmetric tilt boundary", "specific_resistance_fOhm_m2": {"r²SCAN": 0.142, "PBEsol": 0.14, "LAK": 0.146}, "this_boundary's_over_that": {"r²SCAN": 5.5, "PBEsol": 5.1, "LAK": 5.8}}, "the_boundary": {"about": "In r²SCAN, for the clean boundary in the periodic bicrystal. A bond joins atoms within 3.99 Å. An atom is disturbed if its neighbours lie, as a root mean square, over a tenth of the shortest bond from their places in either grain. The grains are distorted even in their middles, so the bicrystal's two boundaries interact. ", "lattice_constants_A": [3.305, 3.305, 3.305], "energy_J_m2": 1.294, "excess_volume_A3_per_A2": 0.1, "repeat's_area_A2": 125.5, "the_boundary's_plane_is": "no mirror or glide plane", "disturbed_atoms_per_nm2": 35.9, "net_bonds_missing_per_nm2": 3.2, "shortest_distances_A": {"bicrystal": {"Ta–Ta": 2.62}, "bulk": {"Ta–Ta": 2.86}}}, "its_electrons": {"method": "r²SCAN", "percent_reflected_at_0.15_eV_below_the_Fermi_level_at_it_and_0.15_eV_above": [59, 57, 56], "least_and_most_Bader_charge_e": {"between_the_crystals": {"Ta": [-0.3, 0.24]}, "in_the_lower_crystal": {"Ta": -0.01}}}, "structure": {"repeat_in_the_plane_A": [[9.3474, 0.0, 0.0], [-2.3369, 13.4242, 0.0]], "lower_crystal": {"fills_the_heights_below_A": 0.376, "vectors_A": [[-4.6737, 0.0, 0.0], [-2.3369, -13.4242, 0.0], [-2.3369, -1.6272, 0.2876]], "atoms_A": [["Ta", 2.323, 0.817, 6.273]]}, "atoms_between_A": [["Ta", 6.999, 6.518, 0.519], ["Ta", 2.32, 6.519, 0.521], ["Ta", 4.658, 4.892, 0.792], ["Ta", -0.015, 4.89, 0.802], ["Ta", 2.319, 3.258, 1.088], ["Ta", 6.997, 3.258, 1.088], ["Ta", -0.014, 1.627, 1.394], ["Ta", 4.658, 1.628, 1.388], ["Ta", 6.997, -0.001, 1.679], ["Ta", 2.321, -0.001, 1.681], ["Ta", 2.321, 11.799, 1.962], ["Ta", 6.998, 11.797, 1.965], ["Ta", -0.013, 10.166, 2.26], ["Ta", 4.659, 10.167, 2.257], ["Ta", 7.0, 8.542, 2.542], ["Ta", 2.317, 8.544, 2.543], ["Ta", 4.656, 6.922, 2.81], ["Ta", -0.016, 6.921, 2.822], ["Ta", 2.318, 5.29, 3.109], ["Ta", 6.997, 5.292, 3.114], ["Ta", -0.016, 3.663, 3.4], ["Ta", 4.656, 3.659, 3.384], ["Ta", 6.997, 2.043, 3.671], ["Ta", 2.318, 2.043, 3.676], ["Ta", 4.661, 0.42, 3.971], ["Ta", -0.019, 0.418, 3.984], ["Ta", -0.016, 12.219, 4.272], ["Ta", 4.658, 12.21, 4.264], ["Ta", 6.999, 10.588, 4.556], ["Ta", 2.314, 10.583, 4.556], ["Ta", 4.656, 8.944, 4.839], ["Ta", -0.017, 8.939, 4.861], ["Ta", 2.31, 7.31, 5.133], ["Ta", 7.001, 7.311, 5.13], ["Ta", -0.02, 5.685, 5.43], ["Ta", 4.653, 5.683, 5.38], ["Ta", 6.998, 4.058, 5.693], ["Ta", 2.311, 4.054, 5.697], ["Ta", 4.658, 2.434, 5.966], ["Ta", -0.019, 2.44, 6.001], ["Ta", 2.317, 0.822, 6.286], ["Ta", 6.996, 0.813, 6.271], ["Ta", 2.318, 12.642, 6.566], ["Ta", 6.993, 12.658, 6.585], ["Ta", 4.652, 11.045, 6.826], ["Ta", -0.02, 11.06, 6.826], ["Ta", 6.998, 9.39, 7.087], ["Ta", 2.307, 9.381, 7.104], ["Ta", 4.648, 7.698, 7.397], ["Ta", -0.019, 7.667, 7.48], ["Ta", 2.316, 6.038, 7.683], ["Ta", 6.989, 6.044, 7.686], ["Ta", 4.644, 4.428, 7.945], ["Ta", -0.01, 4.41, 8.02], ["Ta", 2.308, 2.722, 8.308], ["Ta", 7.004, 2.762, 8.307], ["Ta", 4.682, 1.144, 8.588], ["Ta", -0.047, 1.213, 8.662], ["Ta", 4.663, 13.105, 8.976], ["Ta", -0.026, 13.163, 9.023], ["Ta", 7.0, 11.565, 9.16], ["Ta", 2.315, 11.564, 9.173], ["Ta", 4.651, 9.909, 9.277], ["Ta", -0.011, 9.97, 9.285], ["Ta", 7.006, 8.19, 9.512], ["Ta", 2.306, 8.139, 9.54], ["Ta", 4.641, 6.4, 9.994], ["Ta", 6.884, 4.67, 10.181], ["Ta", 2.379, 4.629, 10.222], ["Ta", -0.041, 6.122, 10.339], ["Ta", 4.691, 2.957, 10.497], ["Ta", -0.089, 3.089, 10.689], ["Ta", 6.988, 1.636, 11.396], ["Ta", -0.008, 0.08, 11.435], ["Ta", 4.645, 0.07, 11.497], ["Ta", 4.653, 11.881, 11.524], ["Ta", -0.003, 11.891, 11.56], ["Ta", 7.002, 10.258, 11.554], ["Ta", 2.32, 10.252, 11.562], ["Ta", 0.005, 8.669, 11.567], ["Ta", 4.636, 8.713, 11.606], ["Ta", 2.344, 1.883, 11.776], ["Ta", 6.923, 6.902, 11.856], ["Ta", 2.389, 6.828, 11.929], ["Ta", 4.18, 4.364, 12.649], ["Ta", 1.167, 4.415, 12.726], ["Ta", 7.506, 4.366, 12.799], ["Ta", -0.067, 6.827, 13.513], ["Ta", 4.742, 6.9, 13.594], ["Ta", -0.019, 1.878, 13.677], ["Ta", 7.034, 8.706, 13.843], ["Ta", 2.309, 8.673, 13.868], ["Ta", -0.01, 10.257, 13.88], ["Ta", 4.675, 10.25, 13.896], ["Ta", 7.002, 11.899, 13.894], ["Ta", 2.335, 11.869, 13.92], ["Ta", 7.018, 0.071, 13.953], ["Ta", 2.332, 0.074, 14.013], ["Ta", 4.679, 1.64, 14.054], ["Ta", 2.413, 3.091, 14.764], ["Ta", 6.977, 2.957, 14.949], ["Ta", 2.359, 6.139, 15.125], ["Ta", -0.054, 4.628, 15.227], ["Ta", 4.78, 4.671, 15.272], ["Ta", 7.028, 6.389, 15.451], ["Ta", 0.01, 8.137, 15.904], ["Ta", 4.668, 8.185, 15.937], ["Ta", 2.33, 9.945, 16.162], ["Ta", 7.018, 9.919, 16.167], ["Ta", 4.689, 11.56, 16.271], ["Ta", -0.013, 11.558, 16.292], ["Ta", 7.028, 13.158, 16.426], ["Ta", 2.329, 13.102, 16.474], ["Ta", 2.37, 1.214, 16.788], ["Ta", 6.991, 1.137, 16.853], ["Ta", 4.667, 2.757, 17.142], ["Ta", 0.016, 2.719, 17.138], ["Ta", 2.332, 4.411, 17.43], ["Ta", 7.028, 4.422, 17.502], ["Ta", 4.683, 6.04, 17.764], ["Ta", 0.005, 6.035, 17.765], ["Ta", 2.341, 7.658, 17.975], ["Ta", 7.021, 7.698, 18.048], ["Ta", 0.011, 9.375, 18.348], ["Ta", 4.676, 9.384, 18.358], ["Ta", 2.337, 11.044, 18.627], ["Ta", 7.024, 11.048, 18.617], ["Ta", 0.005, 12.653, 18.864], ["Ta", 4.679, 12.637, 18.878], ["Ta", 0.008, 0.812, 19.16], ["Ta", 4.676, 0.813, 19.178], ["Ta", 2.344, 2.438, 19.448], ["Ta", 7.016, 2.426, 19.479], ["Ta", 4.675, 4.053, 19.756], ["Ta", 0.013, 4.047, 19.75], ["Ta", 7.021, 5.676, 20.067], ["Ta", 2.346, 5.681, 20.02], ["Ta", 0.015, 7.304, 20.318], ["Ta", 4.677, 7.307, 20.317], ["Ta", 2.342, 8.936, 20.588], ["Ta", 7.023, 8.938, 20.61], ["Ta", 4.681, 10.58, 20.892], ["Ta", 0.009, 10.582, 20.892], ["Ta", 7.02, 12.212, 21.175], ["Ta", 2.342, 12.207, 21.183], ["Ta", 2.347, 0.415, 21.465], ["Ta", 7.016, 0.413, 21.475], ["Ta", 4.678, 2.04, 21.78], ["Ta", 0.012, 2.035, 21.769], ["Ta", 7.022, 3.652, 22.064], ["Ta", 2.344, 3.658, 22.049], ["Ta", 0.012, 5.285, 22.34], ["Ta", 4.683, 5.286, 22.334], ["Ta", 2.347, 6.917, 22.628], ["Ta", 7.022, 6.916, 22.639], ["Ta", 4.683, 8.538, 22.905], ["Ta", 0.013, 8.538, 22.907], ["Ta", 7.021, 10.163, 23.19], ["Ta", 2.347, 10.16, 23.189], ["Ta", 0.012, 11.793, 23.484], ["Ta", 4.684, 11.793, 23.486], ["Ta", 4.684, -0.006, 23.772], ["Ta", 0.011, -0.007, 23.764], ["Ta", 7.021, 1.621, 24.059], ["Ta", 2.348, 1.621, 24.054], ["Ta", 0.013, 3.251, 24.36], ["Ta", 4.684, 3.253, 24.361], ["Ta", 2.348, 4.884, 24.646], ["Ta", 7.025, 4.885, 24.655], ["Ta", 4.685, 6.512, 24.928], ["Ta", 0.015, 6.513, 24.929]], "upper_crystal": {"fills_the_heights_above_A": 25.072, "vectors_A": [[4.6737, 0.0, 0.0], [2.3369, 13.4242, 0.0], [2.3369, 1.6272, 0.2876]], "atoms_A": [["Ta", 4.687, 12.608, 18.887]]}}, "notes_on_the_results": {"doubts": ["The bicrystal in which it was searched was distorted even in its grains' middles, so thicker grains may have another form."]}, "run_times": ["r²SCAN relaxation between two leads, in our DFT code (267 atoms): 96 s on one H100.", "r²SCAN transmission in our DFT code (379 atoms): 1,051 s on one H100.", "PBEsol transmission in our DFT code (379 atoms): 825 s on one H100.", "LAK transmission in our DFT code (379 atoms): 3,021 s on one H100.", "transmission in our DFT code, with no result as it ran out of memory: 330 s on one H100.", "PBEsol+SOC transmission in our DFT code, in which at least one calculation stopped for want of memory: 2,338 s on 32 vCPUs (AMD EPYC).", "PBEsol+SOC transmission in our DFT code (379 atoms): 5,985 s on one H100."]}